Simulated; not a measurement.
{"formula": "ScCoB", "space_group": "Pnma", "property": "orbital make-up of the electronic states", "method": {"name": "r²SCAN, with Löwdin's projections of the states", "program": "our DFT code", "known_error": "In our tests on 61 crystals, our DFT code and VASP agreed within 0.05 eV on a centre and 1 point on a share nine times in ten, but another choice of orbitals often changes a share by 10 to 60% of itself, and typically moves a centre by 0.1 eV, or by 0.3 for an early metal's d and 0.7 for a metal's p."}, "notes": ["Our DFT code projects the states on free atoms' orbitals, made orthogonal by Löwdin's method, and our own script averages over energy, so counts and shares are approximate.", "A shell's centre is the mean energy of the middle 80% of its filled states, over all its element's atoms, and its marks are the means around their 10% and 90% points. Its count includes its share of the bonds, so a formally empty shell has one too.", "Energies are from the Fermi level, and states are counted down to −12 eV, or −17 for Sc 3d and B 2p. A shell may have gaps between its marks, so its centre is a mean and needn't be a level. Weight in a distant band can pull a mark far out, and the centre too.", "Densities of states are of both spins, and are converged to about 5%, except beside narrow peaks and in dips. Those at the Fermi level are averaged over about 0.1 eV, so beside a steep edge they take in its tail.", "The rest of the states lies in shells that aren't named, such as most elements' outer s, or in no orbital, as between the atoms. Most metals' empty p shells aren't projected on, so their neighbours' counts and shares take in part of that weight.", "The d shell of Sc is wide enough to take in part of the neighbours' states, so its weight in the filled states and at the Fermi level can be too high.", "The remaining notes are on the crystal's structure and ground state.", "r²SCAN puts the magnetic metals Cr, Fe and Co too low in energy beside many of their compounds, so one that has been made can seem unstable, most of all where that element is among its competing phases."], "values": {"filled_shells": {"Sc 3d": {"electrons_per_atom": 1.8, "centre_eV": -2.18, "lower_mark_eV": -6.1, "upper_mark_eV": -0.4}, "Co 3d": {"electrons_per_atom": 7.9, "centre_eV": -1.87, "lower_mark_eV": -3.8, "upper_mark_eV": -0.5}, "B 2p": {"electrons_per_atom": 2.7, "centre_eV": -3.05, "lower_mark_eV": -4.8, "upper_mark_eV": -0.9}}, "states_at_the_fermi_level_per_eV_per_atom": 0.4, "mean_states_per_eV_per_atom_in_ranges_from_the_fermi_level": {"−1.5 to 0 eV": 1.12, "−0.3 to 0 eV": 0.53, "0 to 0.3 eV": 0.36, "0 to 1.5 eV": 0.6}, "shares_at_the_fermi_level_percent": {"Co 3d": 44, "Sc 3d": 30, "B 2p": 17, "the rest": 10}, "states_at_the_fermi_level_per_eV_per_atom_of_its_element": {"Sc 3d": 0.36, "Co 3d": 0.53, "B 2p": 0.2}}, "structure": {"cell": {"a": 6.017, "b": 3.353, "c": 7.105}, "sites": [["Sc", "4c", 0.0264, 0.25, 0.1852], ["Co", "4c", 0.1473, 0.25, 0.5484], ["B", "4c", 0.2996, 0.25, 0.9068]], "relaxed_in": "r²SCAN", "starting_structure": "a calculated one from the Open Quantum Materials Database"}, "ground_state": {"method": "r²SCAN", "program": "our DFT code", "energy_above_hull_meV_per_atom": 128, "magnetic_order": "none"}, "notes_on_the_results": {"notes": ["Within 1.5 eV of the Fermi level the density of states, per eV and atom and averaged over about 0.1 eV, is highest (1.83) at −1.35 eV. It stays above half of that from −1.73 to −0.93 eV, which reaches beyond those 1.5 eV. Within 1.5 eV of the Fermi level it is lowest (0.34) at +0.35 eV."]}, "run_times": {"this_property": ["Our DFT code, r²SCAN single point with density of states (12 atoms, 330 k-points, 2,200-point k-mesh for the density of states): 48 s on 16 vCPUs (Intel Xeon)."]}}